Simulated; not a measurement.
{"formula": "Cu5Mn2O10", "space_group": "P-1", "property": "relaxed structure and formation energy", "method": {"name": "r²SCAN+U (U = 1.7 eV on Mn)", "program": "dft", "known_error": "On oxides and halides with a U in our tests, it missed measured formation enthalpies by 0.03 eV per atom and volumes by 1% on average. Its competing phases and elements may have used any of our builds. Put on one zero, their energies agreed within 0.13 meV per atom in nine of ten, but about one magnetic run in fifty ended in another state."}, "notes": ["The hull is built from a list of measured and predicted phases of these elements, in the same method. Most of those were relaxed by a learned potential and then loosely by DFT, which in a few left the potential's cell as it was.", "The energies of the metals with a U, and of O₂, F₂ and Cl₂, each have a shift that is fitted to measured formation enthalpies.", "A label such as Cu1 counts that element's sites, in the structure's order.", "The formation energy is relative to fcc Cu, Mn's fitted energy and O₂'s fitted energy.", "r²SCAN binds monovalent Cu in oxides too weakly against divalent Cu and the metal, by about 0.1 eV for each Cu atom in our test against measurement. So it makes Cu₂O unstable against CuO and Cu, though the real one is stable.", "Its gap is called direct or indirect in the zone of the magnetic cell, which is twice as large as the crystal's primitive cell and folds its bands.", "r²SCAN+U can choose the wrong magnetic order, or give one to a crystal that really has none."], "caution": "Some of these results are doubtful; see the notes after them.", "structure": {"cell": {"a": 5.219, "b": 5.29, "c": 7.739, "alpha": 91.47, "beta": 97.78, "gamma": 110.62}, "sites": [["Cu", "1a", 0, 0, 0], ["Cu", "2i", 0.2418, 0.1246, 0.6447], ["Cu", "2i", 0.4322, 0.7292, 0.9229], ["Mn", "2i", 0.1392, 0.4481, 0.2928], ["O", "2i", 0.1195, 0.1624, 0.3991], ["O", "2i", 0.1624, 0.4936, 0.7413], ["O", "2i", 0.2333, 0.38, 0.0935], ["O", "2i", 0.3075, 0.0328, 0.8842], ["O", "2i", 0.3876, 0.7243, 0.3872]], "relaxed_in": "r²SCAN+U (U = 1.7 eV on Mn)", "before_relaxation": {"source": "a calculated one from the Open Quantum Materials Database", "space_group": "P-1", "cell": {"a": 5.222, "b": 5.225, "c": 7.665, "alpha": 92.8, "beta": 96.15, "gamma": 111.07}, "sites": [["Cu", "1a", 0, 0, 0], ["Cu", "2i", 0.2441, 0.1143, 0.6417], ["Cu", "2i", 0.3957, 0.7091, 0.9426], ["Mn", "2i", 0.1413, 0.4594, 0.2985], ["O", "2i", 0.1276, 0.1677, 0.3992], ["O", "2i", 0.1611, 0.4815, 0.7417], ["O", "2i", 0.2394, 0.3907, 0.0936], ["O", "2i", 0.314, 0.0325, 0.8822], ["O", "2i", 0.3841, 0.7498, 0.3963]]}}, "values": {"formation_energy_eV_per_atom": -0.995, "energy_above_hull_meV_per_atom": 162, "band_gap_eV": 0.82, "gap_is_direct": false, "least_direct_gap_eV": 0.87, "density_g_per_cm3": 4.94, "volume_Å3_per_atom": 11.62, "magnetic_order": "antiferromagnetic", "kind_of_order_is_decided_in_this_method": true, "net_moment_μB_per_formula_unit": 0.0, "dimensions_of_bonding": 3, "is_polar": false, "nearest_neighbours_Å": {"Mn–O": 1.64, "Cu–O": 1.87}, "neighbours": {"Cu1": "4 O (2 at 1.90 and 2 at 2.00 Å) and 2 Cu at 2.77 Å [CuO₄ square, angles 83 to 97°]", "Cu2": "5 O (4 at 1.87 to 1.96 and 1 at 2.26 Å)", "Cu3": "5 O (4 at 1.91 to 2.04 and 1 at 2.32 Å) and 1 Cu at 2.77 Å", "Mn": "4 O at 1.64 to 1.75 Å [MnO₄ tetrahedron, angles 103 to 114°]", "O1": "1 Mn at 1.72 Å and 2 Cu at 1.94 and 1.96 Å", "O2": "1 Mn at 1.70 Å and 2 Cu at 1.91 and 2.26 Å", "O3": "1 Mn at 1.75 Å and 3 Cu (1 at 2.00, 1 at 2.04 and 1 at 2.32 Å)", "O4": "4 Cu (1 at 1.90, 1 at 1.94 and 2 at 1.95 Å)", "O5": "1 Mn at 1.64 Å and 1 Cu at 1.87 Å (Mn–O–Cu 130°)"}, "shortest_distances_of_other_pairs_Å": {"Cu–Mn": 3.03, "Mn–Mn": 3.8}, "lowest_mixture_of_other_formulas": [{"formula": "Cu3O4", "space_group": "P2_1/c", "share_of_atoms": 0.412, "formation_energy_eV_per_atom": -0.753, "structure_is_by_analogy": true}, {"formula": "MnO2", "space_group": "P4_2/mnm", "share_of_atoms": 0.353, "formation_energy_eV_per_atom": -1.836, "structure_is_from": "the Materials Project"}, {"formula": "CuO", "space_group": "C2/c", "share_of_atoms": 0.235, "formation_energy_eV_per_atom": -0.845, "structure_is_from": "the Materials Project"}], "energy_above_that_mixture_meV_per_atom": 162}, "notes_on_the_results": {"notes": ["DFT reaches this structure both by itself and after a learned potential has taken the relaxation's first steps. No distortion of lower symmetry was looked for, except any that an order of spins or orbitals brings, so the crystal may be unstable against one.", "Through its 4 O, Cu1 shares edges with 2 Cu, and corners with 6 Cu (Cu–O–Cu 111 to 125°) and 2 Mn. Through its 5 O, Cu2 shares an edge with 1 Cu, and corners with 4 Cu (Cu–O–Cu 111 to 126°) and 4 Mn. Through its 5 O, Cu3 shares edges with 3 Cu, and corners with 5 Cu (Cu–O–Cu 111 to 126°) and 3 Mn. Through its 4 O, Mn shares corners with 8 Cu.", "Another structure of this formula, one from OQMD in space group P-1 too, with much the same sites, lies 9 meV per atom above the crystal.", "Occupations of the d shells' natural orbitals, out of 1 for each spin, with U = 1.7 eV on Mn: Mn, majority 0.98, 0.97, 0.53, 0.51, 0.48 and minority 0.38, 0.37 × 2, 0.27, 0.25.", "The electrons with a U may settle in several states, and this is the lowest that a search found in this cell.", "The crystal has moments on Cu, which has no U, and in our tests on such compounds the gap in r²SCAN+U was typically a third of HSE06's."]}, "run_times": {"relaxation_and_ground_state": ["The learned potential PET-OMat, first guess at the structure, which DFT may not use (17 atoms): 14 s on 4 vCPUs (AMD EPYC).", "r²SCAN+U single point, 12 runs (spin-polarised): from 27 s (17 atoms, 60 k-points) to 2.9 min (17 atoms, 100 k-points, light settings) on 16 vCPUs (AMD EPYC), summing to 12 min.", "r²SCAN+U search for the lowest filling of the orbitals, 2 runs (17 atoms, 18 k-points, spin-polarised, light settings): 17 s to 2.0 min each on 4 vCPUs (AMD EPYC).", "r²SCAN+U search for the lowest filling of the orbitals (34 atoms, 12 k-points, spin-polarised, light settings): 15 s on 16 vCPUs (AMD EPYC).", "r²SCAN+U single point, 63 runs: from 8 s (34 atoms, 16 k-points, spin-polarised, light settings) to 50 s (34 atoms, 112 k-points, spin-polarised) on 16 vCPUs (AMD EPYC), summing to 23 min.", "r²SCAN+U relaxation, 8 runs (spin-polarised): from 32 s (17 atoms, 60 k-points, 6 steps) to 2.3 min (34 atoms, 50 k-points, 6 steps) on 16 vCPUs (AMD EPYC), summing to 9.0 min.", "r²SCAN+U single point with band energies, 2 runs (34 atoms, 112 k-points, spin-polarised): 65 s (bands at 52 k-points) and 2.4 min (bands at 190 k-points) on 16 vCPUs (AMD EPYC).", "Together these used 13 vCPU-hours."]}}